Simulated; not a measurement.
{"formula": "Li4Cu3AcF12", "space_group": "Im-3", "property": "magnetic ground state among collinear orders", "method": {"name": "r²SCAN+U (U = 3 eV on Cu)", "program": "dft", "known_error": "It can choose the wrong order, or give one to a crystal that really has none, and on three antiferromagnets of divalent Cu in our tests, r²SCAN with a U made the strongest coupling 1.3 to 1.9 times the measured one."}, "notes": ["The moments are spins alone, and a site's is that within a sphere whose radius is about 0.4 of its atom's shortest bond.", "The values with spin–orbit coupling rest on a further run, with no atom moved and the spins started along c. All the others leave it out."], "caution": "Some of these results are doubtful; see the notes after them.", "values": {"magnetic_order": "ferromagnetic", "kind_of_order_is_decided_in_this_method": false, "net_moment_μB_per_formula_unit": 2.0, "magnetisation_T": 0.11, "site_moments_μB": {"Cu": 0.55}, "spin_polarisation_at_fermi_level_percent": -100, "whole_band_gap_of_the_insulating_spin_eV": 5.65, "with_spin_orbit": {"sizes_of_spin_moments_μB": {"Cu": 0.55}, "net_spin_moment_μB_per_formula_unit": 1.99}, "without_it_on_the_same_k_points": {"sizes_of_spin_moments_μB": {"Cu": 0.55}, "net_spin_moment_μB_per_formula_unit": 2.0}, "list_of_orders": [{"order": "parallel spins", "energy_meV_per_magnetic_atom": 0}, {"order": "spins opposed in all of the Cu–Cu pairs at 3.75 Å and none at 5.31 Å", "energy_meV_per_magnetic_atom": 0.1}, {"order": "spins opposed in 2/3 of the Cu–Cu pairs at 3.75 Å and half at 5.31 Å", "energy_meV_per_magnetic_atom": 0.4}, {"order": "spins opposed in all of the Cu–Cu pairs at 3.75 Å and all at 5.31 Å (0.6 μB on only 2/3 of the Cu)", "energy_meV_per_magnetic_atom": 108}]}, "structure": {"cell": {"a": 7.504}, "sites": [["Li", "8c", 0.25, 0.25, 0.25], ["Cu", "6b", 0, 0.5, 0.5], ["Ac", "2a", 0, 0, 0], ["F", "24g", 0, 0.1755, 0.3033]], "relaxed_in": "r²SCAN+U (U = 3 eV on Cu)", "starting_structure": "a calculated one from the Alexandria database"}, "ground_state": {"method": "r²SCAN+U", "program": "dft", "energy_above_hull_meV_per_atom": 39}, "notes_on_the_results": {"notes": ["By their coarse meshes of k-points, the list's energies can be several meV off.", "The polarisation is averaged over about 0.1 eV, and is negative since it favours the minority spin.", "The lowest calculated mixture of competing phases rests on the fitted energy of Cu, with which that metal's compounds are usually off by 0.1 eV for each of its atoms, and seldom by over 0.3. Alloys and other metal-rich compounds of Cu are left out in r²SCAN+U, and one of them might lower the mixture.", "The magnetic order is undecided, since the lowest states are too close to rank with confidence. One of them has opposed spins and no net moment, and the values are for another.", "This is the lowest state found from six collinear starts. The list's distances and energies, per Cu, are from rougher runs with fewer k-points, on the structure relaxed from parallel spins. With the full k-points, and relaxed only where that promised a gain, the best other state lies 0.1 meV per Cu higher. The list leaves out further states, from +108 up.", "The electrons with a U may settle in several states, and this is the lowest that a search found in this cell.", "The ground state's Fermi level lies less than 0.1 eV above a gap of about 2.9 eV, with 1 electron between them for every 20 atoms, and less than 0.1 eV below a gap of about 2.7 eV, with 2 holes between them for every 20 atoms. A functional without exact exchange, or a high symmetry, can spread out a carrier that the real crystal traps. It is a half-metal, with its gap in the majority spin.", "The crystal comes out as a metal with its U, which suits insulators: a U favours moments, and an order of charges or orbitals that would open a gap can be missed."]}}